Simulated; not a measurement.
{"material": "Fd-3m YPt₂(110) on Fd-3m LuRh₂(110)", "family": "joints between two conductors", "design": {"substrate": "LuRh2", "film": "YPt2", "fit": 1}, "method": "One abrupt interface between two stoichiometric slabs in vacuum, at 0 K, with the film strained to the substrate. Indices are on the axes of each space group's standard setting. Each crystal was relaxed beforehand in r²SCAN+rVV10 in VASP. The learned potential PET-MAD ranked its faces and endings, and with D3 chose the arrangement, and but for magnetic metals and some other magnets set the film's thinning and inner displacements and each slab's far face, which DFT holds as they are. r²SCAN+rVV10 in our DFT code (PAW, 480 eV, dipole correction) relaxed up to 6 Å on each side of the interface, and the same atoms of each slab alone, for up to three pairs of endings. The values are those of the pair with the highest work of separation less the cost of its two cuts, which is the potential's less what the bare slabs gain in DFT.", "check_against_measurements": {"summary": "The works were compared with published values for 30 pairs. The 6 pairs of solid elements, whose values rest on estimated surface energies, were 0.27 J/m² off (root mean square), but the 24 of a metal on a carbide, nitride or boride, mostly measured as liquid drops and then raised by 28% (the median by which the solid metals' calculated surface energies exceed their liquids' measured surface tensions), were 1.3 J/m² too high on average, and their differences hardly beat predicting none (1.15 against 1.26 J/m²). The work functions of 41 faces, nearly all of elements, were 0.31 eV off, and 0.11 eV too low on average. Works between other compounds, and the distance, are unchecked. About a fifth of the library was added after this comparison: most of its magnets, ordered alloys and semimetals, every crystal of over 24 atoms, and those with Pr, Nd or a noble gas.", "properties": {"work of separation": {"bar": "missed, with an error in a change of 1.18 J/m², against a bar of 0.45 and 1.44 for predicting no change", "least_change_taken_as_resolved": "1.45 J/m²"}, "contact potential": {"bar": "missed, with an error in a change of 0.41 eV, against a bar of 0.30 and 0.82 for predicting no change", "least_change_taken_as_resolved": "0.45 eV"}}}, "known_limit": "Where our DFT code holds a lanthanide's 4f shell in the core, it uses pslibrary's PAW files with an added f projector. That projector was set by agreement with VASP, so a repeat in VASP isn't wholly independent.", "warnings": ["The 4f electrons of Lu are held in the core, as for a trivalent atom, by pslibrary's PAW files with an added f projector that was set by agreement with VASP.", "Nothing tests how far the two crystals would react in time, or whether this interface could be grown. Other faces, endings or oxygen contents can give very different values."], "substrate": {"formula": "LuRh2", "space_group": "Fd-3m", "lattice_lengths_A": [7.389, 7.389, 7.389], "face": "(110)", "cells_in_the_ending": 1, "outer_planes_before_relaxing": "Rh₂, Lu₂Rh₂ at 1.3 Å, Rh₂ at 2.6 Å", "on_the_relaxed_bare_face": "each element's outermost atom lies at a depth of 0.0 Å for Rh and 1.0 Å for Lu", "bare_work_function_eV": 4.34}, "film": {"formula": "YPt2", "space_group": "Fd-3m", "lattice_lengths_A": [7.633, 7.633, 7.633], "face": "(110)", "cells_in_the_ending": 1, "outer_planes_before_relaxing": "Y₂Pt₂, Pt₂ at 1.3 Å, Y₂Pt₂ at 2.7 Å", "on_the_relaxed_bare_face": "each element's outermost atom lies at a depth of 0.0 Å for Y and 0.3 Å for Pt", "note": "The lattice lengths are the unstrained crystal's, and the bare levels the strained film's.", "bare_work_function_eV": 3.12}, "fit": "1 cell of YPt₂(110) on 1 of LuRh₂(110), with [1-10] along [1-10], in 38.6 Å² and 60 atoms; the film is strained by −3.2% and −3.2% in the plane and +3.2% along its normal", "values": {"work_of_separation_J_per_m2": 4.37, "shortest_distance_across_A": 2.64, "contact_potential_eV": -1.22}, "standard_errors": {"work_of_separation_J_per_m2": 0.08, "contact_potential_eV": 1.03, "shortest_distance_across_A": 0.01}, "definitions": {"work_of_separation_J_per_m2": "The energy to part the interface into two relaxed slabs, with the film still strained.", "shortest_distance_across_A": "The shortest distance between an atom of the substrate and one of the film.", "contact_potential_eV": "The film's work function less the substrate's, on the bare faces that join.", "standard_errors": "Rough allowances for tied endings, a field in a slab, charge in r²SCAN's bands or a semimetal's gap on the k-mesh. They aren't statistical, and leave out the method's own error."}, "search": ["the learned potential PET-MAD, with D3's dispersion, relaxed 80 placings of 9 pairs of endings, and has a work of separation of 4.64 J/m² for this one", "LuRh₂ ends, before relaxing and in one cell of its face, in Rh₂, Lu₂Rh₂ at 1.3 Å, Rh₂ at 2.6 Å", "YPt₂ ends, before relaxing and in one cell of its face, in Y₂Pt₂, Pt₂ at 1.3 Å, Y₂Pt₂ at 2.7 Å"], "other_endings": ["in the same DFT with LuRh₂ ending in Rh, Lu₂Rh₂ at 1.3 Å, Rh₂ at 2.6 Å (the cut goes through a plane of Rh₂, and leaves it partly filled, with Rh) and YPt₂ ending in Pt, Y₂Pt₂ at 1.3 Å, Pt₂ at 2.7 Å (the cut goes through a plane of Pt₂, and leaves it partly filled, with Pt), which ranks 0.01 J/m² behind: contact potential −0.03 eV and work of separation 4.22 J/m², with a bare work function of 4.14 eV for LuRh₂, a bare work function of 4.10 eV for YPt₂ and Pt–Rh nearest across (its joined cell's furthest atom, of Rh, moved 0.12 Å)", "in the same DFT with LuRh₂ ending in Lu₂Rh₂, Rh₂ at 1.3 Å, Lu₂Rh₂ at 2.6 Å and YPt₂ ending in Pt₂, Y₂Pt₂ at 1.3 Å, Pt₂ at 2.7 Å, which ranks 0.12 J/m² behind: contact potential +0.83 eV and work of separation 4.27 J/m², with a bare work function of 3.78 eV for LuRh₂, a bare work function of 4.62 eV for YPt₂ and Pt–Rh nearest across (its joined cell's furthest atom, of Rh, moved 0.13 Å)", "another pair of endings ties with the first, in this ranking or in the potential's alone, so its values could have come first"], "bonding": "shortest distance across 2.64 Å (Pt–Rh, the film's atom first); contacts within 1.17 times their covalent radii and 0.7 Å of both atoms' shortest: Pt–Rh 15.5 per nm² at 2.64–2.75 Å, Pt–Lu 10.4 per nm² at 3.01–3.03 Å, Y–Rh 25.9 per nm² at 3.03–3.17 Å, Y–Lu 5.2 per nm² at 3.24 Å", "structure": {"cell_A": [[5.225, 0.0, 0.0], [0.0, 7.389, 0.0], [0.0, 0.0, 38.4]], "symbols": "Lu Lu Rh Rh Rh Rh Lu Lu Rh Rh Rh Rh Lu Lu Rh Rh Rh Rh Lu Lu Rh Rh Rh Rh Lu Lu Rh Rh Rh Rh Pt Pt Y Y Pt Pt Pt Pt Y Y Pt Pt Pt Pt Y Y Pt Pt Pt Pt Y Y Pt Pt Pt Pt Y Y Pt Pt", "substrate_atoms": 30, "positions_from_the_learned_potential_A": [[0.0, 1.97, 6.63], [2.61, 7.25, 6.63], [3.92, 4.61, 6.66], [1.31, 4.62, 6.67], [2.61, 2.69, 7.66], [5.22, 6.55, 7.66], [2.61, 5.5, 9.14], [5.22, 3.73, 9.14], [1.31, 0.92, 9.1], [3.93, 0.93, 9.1], [0.0, 6.44, 10.31], [2.61, 2.8, 10.31], [0.0, 1.85, 11.67], [2.61, 0.0, 11.67], [3.92, 4.62, 11.67], [1.31, 4.62, 11.67], [2.61, 2.76, 12.94], [0.0, 6.48, 12.94], [2.61, 5.53, 14.26], [5.22, 3.7, 14.26], [1.31, 0.92, 14.25], [3.92, 0.93, 14.25], [5.22, 6.5, 15.59], [2.61, 2.73, 15.59], [5.22, 1.83, 16.84], [2.61, 0.01, 16.84], [3.92, 4.61, 16.81], [1.31, 4.63, 16.81], [2.61, 2.83, 18.21], [5.22, 6.4, 18.21], [0.0, 6.13, 31.77], [2.6, 3.1, 31.77], [5.22, 3.54, 30.74], [2.61, 5.68, 30.74], [3.91, 0.92, 30.55], [1.3, 0.92, 30.51], [2.64, 2.72, 29.11], [5.19, 6.5, 29.11], [2.61, 7.34, 27.79], [5.22, 1.88, 27.79], [1.3, 4.61, 27.82], [3.92, 4.61, 27.74], [0.03, 6.49, 26.42], [2.58, 2.74, 26.42], [5.22, 3.65, 25.02], [2.61, 5.57, 25.02], [3.92, 0.92, 25.03], [1.31, 0.92, 24.95], [2.63, 2.82, 23.69], [5.2, 6.41, 23.69], [2.61, 7.36, 22.26], [5.22, 1.87, 22.25], [1.29, 4.61, 22.25], [3.91, 4.62, 22.21], [0.01, 6.53, 20.94], [2.6, 2.7, 20.94], [0.0, 3.67, 19.48], [2.61, 5.57, 19.49], [3.92, 0.93, 19.45], [1.31, 0.92, 19.44]], "relaxed_positions_A": [[0.0, 1.97, 6.63], [2.61, 7.25, 6.63], [3.92, 4.61, 6.66], [1.31, 4.62, 6.67], [2.61, 2.69, 7.66], [5.22, 6.55, 7.66], [2.61, 5.5, 9.14], [5.22, 3.73, 9.14], [1.31, 0.92, 9.1], [3.93, 0.93, 9.1], [0.0, 6.44, 10.31], [2.61, 2.8, 10.31], [0.0, 1.85, 11.67], [2.61, 0.0, 11.67], [3.92, 4.62, 11.67], [1.31, 4.62, 11.67], [2.61, 2.75, 12.93], [-0.0, 6.49, 12.93], [2.61, 5.54, 14.25], [5.23, 3.69, 14.25], [1.31, 0.92, 14.25], [3.92, 0.92, 14.25], [5.22, 6.49, 15.57], [2.61, 2.74, 15.57], [5.23, 1.83, 16.85], [2.61, 0.01, 16.85], [3.92, 4.62, 16.78], [1.31, 4.62, 16.79], [2.62, 2.84, 18.17], [5.22, 6.4, 18.17], [0.0, 6.14, 31.79], [2.6, 3.1, 31.79], [5.22, 3.55, 30.76], [2.61, 5.69, 30.76], [3.91, 0.92, 30.57], [1.3, 0.93, 30.52], [2.64, 2.72, 29.13], [5.19, 6.51, 29.13], [2.61, 7.34, 27.81], [5.22, 1.89, 27.81], [1.3, 4.62, 27.84], [3.92, 4.62, 27.76], [0.03, 6.49, 26.44], [2.58, 2.74, 26.44], [5.23, 3.66, 25.04], [2.61, 5.57, 25.04], [3.92, 0.92, 25.05], [1.31, 0.92, 24.97], [2.64, 2.82, 23.69], [5.2, 6.41, 23.69], [2.6, 7.35, 22.29], [5.22, 1.88, 22.29], [1.3, 4.61, 22.25], [3.91, 4.62, 22.2], [0.01, 6.54, 20.91], [2.6, 2.7, 20.91], [-0.0, 3.68, 19.52], [2.61, 5.55, 19.52], [3.92, 0.93, 19.43], [1.31, 0.92, 19.41]], "largest_force_eV_per_A": 0.021}, "run_times": ["structure search with the learned potential PET-MAD and D3 (60 atoms): 268 s on 16 vCPUs (AMD EPYC).", "r²SCAN+rVV10 relaxation of a slab in our DFT code, 6 runs (30 to 60 atoms): 44 to 1,287 s each on 16 vCPUs (AMD EPYC, Intel Xeon).", "r²SCAN+rVV10 single point of a slab in our DFT code, 6 runs (30 to 60 atoms): 50 to 354 s each on 16 vCPUs (AMD EPYC, Intel Xeon).", "r²SCAN+rVV10 relaxation of a slab in our DFT code, 3 runs (30 atoms): 75 to 105 s each on 16 vCPUs (Intel Xeon).", "r²SCAN+rVV10 single point of a slab in our DFT code, 3 runs (30 atoms): 51 to 70 s each on 16 vCPUs (Intel Xeon)."]}